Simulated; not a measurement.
{"material": "amorphous SiO₂/largely crystalline HfO₂ with an oxide layer of 75% La and 25% Dy", "family": "dipole layers between amorphous silica and largely crystalline hafnia", "design": {"dopant": "La", "codopant": "Dy", "share": 25}, "added_cations_1e14_per_cm2": {"Dy": 1.81, "La": 5.44}, "method": "Learned potentials made this structure. NEP89 quenched the two films, and PET-MAD relaxed them, and then, with every mass set to 25 u, melted the middle of the stack at 5000 K, held it at 3200 K for 4.5 ps, cooled it to 1400 K in 9 ps and then to 100 K, and relaxed it. r²SCAN in our DFT code at 500 eV (PAW, Γ point, dipole correction) then relaxed it for up to 12 steps, towards 0.12 eV/Å. Atoms tagged 0 stayed where the potentials put them, and those tagged 2 moved as one body. The undoped stacks' and crystalline oxides' values were calculated beforehand in our DFT code, with the same PAW files. A threshold shift is the vacuum step of a blank, which is the same stack with a layer of HfO₂, less this stack's. The learned potential is poor for open 4f shells, so it melted Y in place of Dy, and only the DFT relaxation tells the two apart. There Dy is trivalent, with its 4f electrons held in the core, so their levels are left out of the gap.", "check_against_measurements": "This method missed its check: for six elements, differences between mean shifts were 0.32 V off, where 0.25 was allowed and predicting no change gives 0.44. That supports a large change's direction, and not its size. The other quantities are unchecked. Measured with Dy alone, in other stacks: about −0.25 V from a 1 nm cap, of which an unknown share reached the interface (Van Elshocht et al., Journal of Vacuum Science and Technology B 27, 209, 2009).", "limits": "There is no silicon channel, gate metal or fixed charge, and the layer was put at the interface by hand. The potentials have no explicit long-range electrostatics. PET-MAD's energies favour large dipoles more than r²SCAN's do, so it probably exaggerates differences between layers. The slab's free faces can set its gap. The melt's height is fixed by an assumed volume for each oxide, which the added thickness mostly repeats.", "note": "This is one small glass. Its step scatters from glass to glass by 0.6 to 1.2 V, depending on the layer, so only the mean of many is a prediction. A state's shares are as our DFT code divides it among the atoms, and another division would give other shares.", "caution": "Some of these results are doubtful; see the notes after them.", "zero_of_the_shifts": "The blank only adds HfO₂ to HfO₂, which should shift nothing, yet its vacuum step lies 0.26 ± 0.05 V from that of the stack with no layer, for an unknown cause. So the zero of these shifts is unsure by about that much, and those from the blank were mostly more negative than the measured ones.", "threshold_shift_of_all_cells_V": {"mean": -0.62, "standard_error": 0.06, "cells": 127, "mean_from_the_stack_with_no_layer": -0.359}, "r2SCAN": {"vacuum_step_hafnia_less_silica_eV": 0.226, "slab_gap_eV": 3.808, "highest_filled_state_shares": {"Si": 0.0, "O": 0.95, "Hf": 0.05, "La": 0.0, "Dy": 0.0}, "lowest_empty_state_shares": {"Si": 0.28, "O": 0.63, "Hf": 0.0, "La": 0.06, "Dy": 0.02}, "threshold_shift_V": -0.847, "largest_force_left_eV_per_angstrom": 0.113, "dopants": {"Dy": {"effective_coordination_number": 4.12, "oxygen_bond_angstrom": 2.188, "share_of_its_oxygens_on_Si": 0.5, "share_of_its_oxygens_on_Hf": 0.38}, "La": {"effective_coordination_number": 4.77, "oxygen_bond_angstrom": 2.368, "share_of_its_oxygens_on_Si": 0.35, "share_of_its_oxygens_on_Hf": 0.6}}, "Si_O_Si_bridges": 43, "oxygens_on_one_Si": 10, "O_O_bonds": 0}, "structure_from_the_learned_potentials": {"cell_angstrom": [10.5, 10.5, 30.0], "elements": "Si O O Si Si O O O O Si O O O Si O Si O Si O O O O Si O Si Si Si Si O O Si O O O Si Si Si Si O O O O Si O O O Si O O O O O O O O Si O O O O O O O O O Si O Si O Si O Si O O O Hf O O Hf O Hf Hf Hf O O Hf Hf O Hf O O O Hf O Hf O O O O O Hf Hf O O Hf O Hf O O O O O O Hf Hf O O Hf O O O O O Hf O Hf O O O Hf O Hf O O O Hf Hf O O Hf O O O O O O La O La O O O La O O O Dy O O La La O Dy La", "tags": "01111010111010101101110001110011001101001000010100111111110111100010000121221121212121122221121111212221221111211112212212112222221221121211212111111111111111111111", "positions_angstrom": [[6.169, 8.598, 8.724], [7.744, 1.695, 12.307], [9.522, 3.229, 9.738], [9.222, 1.177, 11.948], [7.842, 4.829, 13.396], [3.147, 6.063, 6.965], [1.77, 6.779, 11.894], [7.966, 6.501, 6.221], [5.417, 8.125, 10.076], [9.645, 4.504, 15.802], [0.403, 3.461, 15.518], [3.481, 0.656, 8.384], [6.244, 4.465, 13.363], [1.668, 5.991, 7.655], [7.919, 6.454, 13.581], [1.436, 3.488, 6.356], [4.004, 0.507, 14.044], [2.584, 0.633, 13.296], [7.749, 8.847, 8.915], [1.627, 4.43, 13.406], [4.995, 1.246, 10.419], [9.627, 10.434, 12.88], [9.06, 3.06, 6.701], [9.16, 4.525, 7.346], [2.323, 1.757, 8.572], [9.821, 3.85, 11.194], [4.984, 4.778, 12.39], [0.917, 6.549, 10.501], [2.502, 4.258, 5.342], [5.231, 5.897, 5.565], [8.728, 7.729, 9.712], [8.586, 4.533, 11.998], [0.892, 1.212, 9.094], [1.892, 6.64, 9.135], [6.119, 7.171, 11.165], [1.759, 3.307, 14.606], [6.396, 6.218, 6.709], [6.743, 7.534, 13.991], [6.425, 4.864, 7.646], [9.197, 1.808, 7.735], [3.144, 3.39, 15.412], [5.918, 7.503, 7.564], [6.14, 3.351, 7.069], [2.119, 2.193, 7.02], [5.834, 2.175, 8.138], [2.95, 2.8, 9.678], [3.899, 4.96, 5.992], [5.872, 7.829, 12.623], [10.445, 3.09, 5.761], [4.702, 3.563, 6.32], [1.833, 6.91, 14.474], [7.41, 8.957, 14.35], [0.316, 5.076, 10.776], [10.252, 2.52, 12.051], [5.488, 5.688, 11.149], [3.773, 2.214, 10.957], [4.392, 3.395, 11.852], [9.235, 0.724, 10.338], [7.493, 2.953, 6.186], [3.871, 5.626, 13.237], [7.71, 7.114, 10.816], [10.212, 7.75, 10.558], [2.782, 1.326, 11.839], [9.209, 6.753, 8.552], [0.376, 6.528, 6.734], [5.028, 0.92, 8.803], [8.504, 4.075, 14.663], [9.854, 1.72, 9.217], [5.696, 10.062, 8.303], [9.309, 6.097, 7.104], [1.32, 4.409, 7.715], [2.245, 5.953, 13.277], [7.379, 10.197, 22.84], [2.217, 10.298, 17.064], [2.125, 2.462, 24.605], [5.629, 3.833, 23.13], [9.15, 6.303, 20.757], [4.22, 6.16, 18.727], [3.881, 6.417, 24.233], [9.152, 1.092, 20.762], [2.129, 3.832, 23.132], [5.568, 10.117, 19.33], [9.128, 9.083, 23.133], [7.425, 3.5, 19.154], [5.632, 5.271, 24.656], [7.341, 2.153, 20.629], [0.37, 7.499, 20.448], [7.377, 7.671, 22.648], [0.381, 6.418, 24.233], [0.376, 7.67, 22.648], [9.129, 7.713, 24.606], [5.639, 8.799, 20.965], [2.15, 10.121, 19.176], [5.631, 0.022, 24.655], [2.116, 4.884, 19.073], [2.036, 8.834, 20.928], [5.7, 10.027, 17.244], [5.559, 1.06, 20.811], [2.126, 7.712, 24.608], [1.643, 1.708, 14.18], [2.128, 9.082, 23.134], [7.381, 6.418, 24.232], [3.874, 7.67, 22.649], [8.8, 10.439, 17.194], [0.379, 1.169, 24.23], [0.379, 10.196, 22.842], [0.423, 2.248, 20.514], [5.674, 6.276, 20.78], [10.475, 8.867, 15.492], [2.122, 3.571, 21.013], [0.375, 2.42, 22.646], [7.41, 6.044, 18.878], [2.13, 1.052, 20.648], [9.145, 4.831, 19.277], [7.399, 7.378, 20.531], [9.129, 0.021, 24.656], [3.872, 2.42, 22.647], [5.68, 4.804, 19.255], [0.381, 4.947, 22.843], [2.13, 0.02, 24.657], [5.598, 3.576, 20.962], [5.626, 2.463, 24.601], [2.159, 6.329, 20.477], [3.949, 7.411, 20.457], [2.132, 5.27, 24.658], [3.879, 1.169, 24.231], [9.126, 2.463, 24.602], [3.879, 4.946, 22.842], [5.627, 7.712, 24.604], [9.129, 3.834, 23.13], [0.459, 3.652, 19.053], [7.38, 1.169, 24.229], [3.878, 10.196, 22.843], [9.178, 3.607, 20.978], [0.192, 6.191, 18.757], [5.628, 9.084, 23.132], [3.831, 2.253, 20.522], [7.374, 2.422, 22.646], [7.314, 0.869, 19.034], [9.135, 10.208, 19.286], [9.13, 5.272, 24.656], [9.209, 8.851, 20.919], [7.38, 4.949, 22.84], [3.848, 8.869, 19.08], [0.408, 8.794, 18.796], [1.843, 9.746, 13.211], [7.366, 8.602, 16.745], [7.412, 8.812, 19.062], [0.272, 0.482, 16.198], [0.336, 0.866, 18.84], [2.202, 5.546, 17.155], [5.932, 7.033, 15.279], [4.115, 1.122, 16.391], [6.229, 1.518, 15.295], [9.034, 4.039, 17.21], [3.773, 3.64, 19.037], [0.169, 8.568, 13.406], [5.718, 4.066, 17.232], [9.881, 6.067, 15.754], [7.379, 2.353, 17.036], [6.33, 0.423, 13.402], [3.94, 0.921, 18.855], [0.851, 7.225, 16.758], [4.285, 5.411, 16.18]]}, "structure_after_r2SCAN": {"cell_angstrom": [10.5, 10.5, 30.0], "elements": "Si O O Si Si O O O O Si O O O Si O Si O Si O O O O Si O Si Si Si Si O O Si O O O Si Si Si Si O O O O Si O O O Si O O O O O O O O Si O O O O O O O O O Si O Si O Si O Si O O O Hf O O Hf O Hf Hf Hf O O Hf Hf O Hf O O O Hf O Hf O O O O O Hf Hf O O Hf O Hf O O O O O O Hf Hf O O Hf O O O O O Hf O Hf O O O Hf O Hf O O O Hf Hf O O Hf O O O O O O La O La O O O La O O O Dy O O La La O Dy La", "tags": "01111010111010101101110001110011001101001000010100111111110111100010000121221121212121122221121111212221221111211112212212112222221221121211212111111111111111111111", "positions_angstrom": [[6.169, 8.598, 8.724], [7.837, 1.845, 12.269], [9.573, 3.251, 9.712], [9.297, 1.269, 11.941], [7.894, 4.908, 13.345], [3.147, 6.063, 6.965], [1.797, 6.92, 11.865], [7.966, 6.501, 6.221], [5.414, 8.138, 10.07], [9.792, 4.768, 15.697], [0.511, 3.66, 15.499], [3.481, 0.656, 8.384], [6.294, 4.524, 13.328], [1.668, 5.991, 7.655], [7.967, 6.529, 13.511], [1.436, 3.488, 6.356], [4.105, 0.721, 13.986], [2.637, 0.8, 13.336], [7.749, 8.847, 8.915], [1.657, 4.67, 13.391], [5.002, 1.284, 10.411], [9.712, 10.551, 12.878], [9.06, 3.06, 6.701], [9.16, 4.525, 7.346], [2.323, 1.757, 8.572], [9.869, 3.904, 11.161], [5.016, 4.821, 12.37], [0.929, 6.619, 10.505], [2.502, 4.258, 5.342], [5.231, 5.897, 5.565], [8.736, 7.741, 9.706], [8.625, 4.583, 11.948], [0.892, 1.212, 9.094], [1.892, 6.64, 9.135], [6.13, 7.19, 11.159], [1.87, 3.564, 14.589], [6.396, 6.218, 6.709], [6.864, 7.664, 13.937], [6.425, 4.864, 7.646], [9.197, 1.808, 7.735], [3.266, 3.683, 15.356], [5.918, 7.503, 7.564], [6.14, 3.351, 7.069], [2.119, 2.193, 7.02], [5.834, 2.175, 8.138], [2.961, 2.817, 9.654], [3.899, 4.96, 5.992], [5.9, 7.863, 12.609], [10.445, 3.09, 5.761], [4.702, 3.563, 6.32], [2.019, 7.167, 14.438], [7.609, 9.077, 14.151], [0.359, 5.138, 10.772], [10.346, 2.589, 12.007], [5.518, 5.697, 11.101], [3.772, 2.245, 10.954], [4.368, 3.44, 11.857], [9.242, 0.748, 10.345], [7.493, 2.953, 6.186], [3.946, 5.75, 13.184], [7.716, 7.123, 10.795], [10.217, 7.802, 10.516], [2.774, 1.321, 11.794], [9.209, 6.753, 8.552], [0.376, 6.528, 6.734], [5.028, 0.92, 8.803], [8.616, 4.227, 14.628], [9.854, 1.72, 9.217], [5.696, 10.062, 8.303], [9.309, 6.097, 7.104], [1.32, 4.409, 7.715], [2.339, 6.161, 13.257], [7.572, 10.582, 22.726], [2.42, 10.606, 16.973], [2.318, 2.847, 24.492], [5.822, 4.218, 23.017], [9.332, 6.673, 20.665], [4.409, 6.513, 18.618], [4.074, 6.802, 24.119], [9.34, 1.463, 20.66], [2.322, 4.217, 23.019], [5.766, 10.469, 19.22], [9.321, 9.468, 23.019], [7.61, 3.863, 19.048], [5.825, 5.656, 24.543], [7.522, 2.522, 20.526], [0.546, 7.879, 20.35], [7.57, 8.056, 22.535], [0.574, 6.803, 24.119], [0.569, 8.055, 22.535], [9.322, 8.098, 24.492], [5.854, 9.156, 20.842], [2.338, 10.475, 19.093], [5.824, 0.407, 24.542], [2.298, 5.21, 19.027], [2.2, 9.217, 20.815], [5.898, 10.35, 17.138], [5.744, 1.417, 20.712], [2.319, 8.097, 24.494], [1.778, 1.982, 14.141], [2.321, 9.467, 23.021], [7.574, 6.803, 24.118], [4.067, 8.055, 22.536], [8.961, 10.892, 17.079], [0.572, 1.554, 24.117], [0.572, 10.581, 22.729], [0.607, 2.607, 20.414], [5.866, 6.63, 20.68], [10.381, 9.051, 15.553], [2.312, 3.951, 20.894], [0.568, 2.805, 22.533], [7.59, 6.415, 18.77], [2.326, 1.428, 20.545], [9.314, 5.195, 19.192], [7.585, 7.746, 20.425], [9.322, 0.406, 24.543], [4.065, 2.805, 22.533], [5.878, 5.16, 19.149], [0.574, 5.332, 22.73], [2.323, 0.406, 24.543], [5.788, 3.943, 20.845], [5.819, 2.848, 24.488], [2.341, 6.714, 20.364], [4.148, 7.762, 20.354], [2.325, 5.655, 24.544], [4.072, 1.554, 24.117], [9.319, 2.848, 24.488], [4.072, 5.332, 22.729], [5.82, 8.098, 24.491], [9.322, 4.219, 23.017], [0.631, 4.012, 18.961], [7.573, 1.555, 24.116], [4.071, 10.581, 22.729], [9.358, 3.973, 20.874], [0.342, 6.555, 18.657], [5.821, 9.469, 23.018], [4.029, 2.61, 20.42], [7.568, 2.807, 22.532], [7.496, 1.231, 18.944], [9.323, 10.59, 19.189], [9.323, 5.657, 24.543], [9.398, 9.232, 20.806], [7.573, 5.334, 22.727], [4.038, 9.228, 18.998], [0.586, 9.154, 18.676], [1.814, 9.964, 13.512], [7.627, 8.965, 16.621], [7.631, 9.173, 18.94], [0.468, 0.711, 16.096], [0.533, 1.222, 18.744], [2.346, 5.828, 17.093], [6.101, 7.3, 15.292], [4.291, 1.462, 16.33], [6.397, 1.772, 15.179], [9.18, 4.447, 17.136], [3.959, 3.994, 18.928], [0.159, 8.695, 13.511], [5.886, 4.354, 17.125], [10.119, 6.298, 15.506], [7.567, 2.687, 16.926], [6.412, 0.577, 13.362], [4.135, 1.274, 18.752], [0.983, 7.474, 16.716], [4.413, 5.719, 16.135]]}, "notes_on_the_results": {"known_limit": "Where our DFT code holds a lanthanide's 4f shell in the core, it uses pslibrary's PAW files with an added f projector. That projector was set by agreement with VASP, so a repeat in VASP isn't wholly independent. "}, "run_times": ["melt and quench of 2 cells with the learned potential PET-MAD, 64 runs (164 atoms): 2,838 to 6,521 s each on 4 vCPUs (AMD EPYC, Intel Xeon).", "r²SCAN relaxation in our DFT code, 127 runs (164 atoms): 148 to 838 s each on 16 vCPUs (AMD EPYC, Intel Xeon).", "HSE06 single point in our DFT code, 4 runs (164 atoms): 502 to 893 s each on 16 vCPUs (AMD EPYC, Intel Xeon)."]}